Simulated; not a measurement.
{"formula": "Cs2RbOF", "space_group": "Cmcm", "property": "effective masses", "method": {"name": "r²SCAN+rVV10 without spin–orbit coupling or phonons, as the bare bands' conductivity masses, averaged over each edge's carriers at 300 K", "program": "The DFT code and BoltzTraP2 26.3.1", "known_error": "We have no test on bands as narrow as its holes', whose masses depend strongly on the functional, and whose real carriers often hop as small polarons, while in our tests the electrons' masses of 12 semiconductors were 8% off HSE06's."}, "notes": ["A carrier's mass is the harmonic mean over directions.", "The distance to the next band is the least at one k-point, among the states within 0.1 eV of the edge.", "Coordinates of k are in the reciprocal axes of the conventional cell.", "The remaining notes are on the crystal's structure and ground state.", "The gap in r²SCAN+rVV10 is typically 20 to 30% too narrow, by our tests."], "values": {"electron_mass_mₑ": 0.44, "electron_masses_by_direction_mₑ": {"along c": 0.38, "along a": 0.47, "along b": 0.49}, "electron_density_of_states_mass_mₑ": 0.43, "effective_density_of_conduction_states_at_300_K_per_cm3": 7.1e+18, "conduction_bottom_at": "Γ", "distance_to_the_next_conduction_band_eV": 1.31, "hole_mass_mₑ": 5.5, "hole_masses_by_direction_mₑ": {"along c": 4.4, "along a": 4.8, "along b": 9.6}, "hole_density_of_states_mass_mₑ": 8.1, "effective_density_of_valence_states_at_300_K_per_cm3": 5.8e+20, "valence_top_at": "zone-boundary point k = (0.5, 0.5, 0)", "distance_to_the_next_valence_band_eV": 0.0}, "structure": {"cell": {"a": 4.068, "b": 13.532, "c": 9.914}, "sites": [["Cs", "8f", 0, 0.3628, 0.0601], ["Rb", "4c", 0, 0.0935, 0.25], ["O", "4a", 0, 0, 0], ["F", "4c", 0, 0.7293, 0.25]], "relaxed_in": "r²SCAN+rVV10", "starting_structure": "a calculated one from the Alexandria database"}, "ground_state": {"method": "r²SCAN+rVV10", "program": "dft", "energy_above_hull_meV_per_atom": 47, "magnetic_order": "none"}, "run_times": {"this_property": ["r²SCAN+rVV10 single point with band energies, 5 runs (10 atoms, 48 k-points): from 8 s (bands at 52 k-points) to 14 s (bands at 320 k-points) on 16 vCPUs (Intel Xeon), summing to 57 s.", "BoltzTraP2, band interpolation and Boltzmann transport (10 atoms, 7 bands, 358 irreducible k-points): 6 s on 4 vCPUs (Intel Xeon).", "Together these used 16 vCPU-minutes."]}}